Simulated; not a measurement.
{"formula": "V4SbTe8", "space_group": "F-43m", "property": "Bader charges", "method": {"name": "r²SCAN+rVV10, with Bader's analysis of the density", "program": "our DFT code", "known_error": "In our tests on over 100 crystals, our DFT code's and VASP's mean charges of an element differed by 0.01 e in the median, and by about 0.3 e at most, in perchlorates, where our DFT code's match a calculation with all the electrons."}, "notes": ["Sites are numbered by element in the order of the structure's list, and are given only where an element's atoms differ by 0.05 e or more.", "A Bader charge is not an oxidation state: in a salt it's usually smaller, and in an alloy it also counts how the atoms share the space.", "Our own script averages the atoms' charges, and gives any maximum of the density on a bond between two like atoms of a non-metal or metalloid to those atoms.", "Electrons between the atoms, as in an electride, count as an atom's unless the density has a maximum there.", "The values leave out spin–orbit coupling.", "The remaining notes are on the crystal's structure and ground state.", "r²SCAN+rVV10 can give a metal moments that are too large, or that the real one lacks, and can choose the wrong order."], "values": {"mean_charges_e": {"V": 1.14, "Sb": 0.39, "Te": -0.62}, "charges_of_unlike_sites_e": {"Te1": -0.5, "Te2": -0.74}, "mean_basin_volumes_Å3": {"V": 12.2, "Sb": 30.7, "Te": 35.5}}, "structure": {"cell": {"a": 11.331}, "sites": [["V", "16e", 0.3917, 0.3917, 0.3917], ["Sb", "4a", 0, 0, 0], ["Te", "16e", 0.1443, 0.1443, 0.1443], ["Te", "16e", 0.6277, 0.6277, 0.6277]], "relaxed_in": "r²SCAN+rVV10", "starting_structure": "a calculated one from the Alexandria database"}, "ground_state": {"method": "r²SCAN+rVV10", "program": "our DFT code", "energy_above_hull_meV_per_atom": 83, "magnetic_order": "ferromagnetic"}, "run_times": {"this_property": ["Our DFT code, r²SCAN+rVV10 single point with Bader charges (13 atoms, 6×6×6 k-mesh, spin-polarised): 39 s on 16 vCPUs (AMD EPYC)."]}}